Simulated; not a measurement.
{"formula": "Ca2P2S6", "space_group": "P2_1/c", "property": "point defect", "of": {"defect": "Se on S's site", "site": ["S", "4e", 0.2748, 0.6933, 0.9531]}, "method": {"name": "r²SCAN supercell at one k-point, searched from several starting structures in PBEsol, corrected for its size, and set against HSE06's band edges", "program": "VASP 6.6.1, with our DFT code for the band edges and the permittivity, and pydefect 0.10.1 for the correction", "known_error": "This sort of defect wasn't checked systematically, but donors' levels deeper than 0.1 eV were 0.4 eV from measured ones on average, and anion vacancies' 0.6 eV, and localised holes were up to 0.8 eV too deep; formation energies were 0.5 eV off for Schottky and Frenkel pairs, nearly all in halides, and a like calculation of neutral oxygen vacancies was 0.8 eV off."}, "notes": ["The remaining notes are on the crystal's structure and ground state.", "The gap in r²SCAN is typically 20 to 30% too narrow, by our tests."], "caution": "Some of these results are doubtful; see the notes after them.", "structure": {"cell": {"a": 6.575, "b": 7.316, "c": 11.135, "beta": 124.07}, "sites": [["Ca", "4e", 0.2134, 0.1193, 0.2525], ["P", "4e", 0.1351, 0.6087, 0.0659], ["S", "4e", 0.0797, 0.1937, 0.9324], ["S", "4e", 0.2748, 0.6933, 0.9531], ["S", "4e", 0.3832, 0.0067, 0.7592]], "relaxed_in": "r²SCAN", "starting_structure": "a calculated one from the Materials Project"}, "values": {"host_band_gap_eV": 4.22, "stable_charges": [2, 1, 0], "further_charges_may_be_stable": true, "transition_levels": [{"charges": "+2/+1", "above_valence_band_eV": null, "below_conduction_band_eV": null}, {"charges": "+1/0", "above_valence_band_eV": 0.4, "below_conduction_band_eV": 3.82, "kind": "hole localised at the defect"}], "formation_energy_with_fermi_level_at_valence_band_top_eV": {"+2": -0.56, "+1": -0.39, "0": 0.01}, "formation_energy_with_fermi_level_in_mid_gap_eV": 0.01, "growth_for_these_energies": {"favours_the_defect": "most", "chemical_potentials_from_elements_at_0_K_eV": {"Se": 0.0, "S": -0.32}, "in_equilibrium_with": ["solid Ca₂P₂Se₆ from the Materials Project"]}, "unpaired_electrons": {"+2": 0, "+1": 1, "0": 0}}, "ground_state": {"method": "r²SCAN", "program": "our DFT code", "energy_above_hull_meV_per_atom": 0, "magnetic_order": "none"}, "notes_on_the_results": {"notes": ["Charges from +2 to −2 were calculated, in a supercell of 60 atoms whose images lie 9.8 Å apart. There, at one mean-value k-point, away from Γ, VASP relaxed 16 defect structures with PBEsol, and then, with r²SCAN, the best at each charge that the defect held. A relaxation stops, often at its first step in the second functional, once it is predicted to gain under 4 meV more in the first or 8 meV in the second, and that gain is counted. One that runs out of steps may have up to 50 meV left. The size correction (after Kumagai and Oba) uses a static permittivity of 8.8 to 11.6 by axis. Of three sites it is on the one that is lowest at a charge of 0, by 0.04 and 0.06 eV in PBEsol. Its other charges were started only there, and on another site its levels may differ.", "Aligned by the mean electrostatic potential, HSE06's valence-band top lies 0.41 eV below r²SCAN's, and its conduction-band bottom 0.27 eV above r²SCAN's, whose gap is 3.54 eV with the supercell's settings. Unless it is said below, a deep level stays put while those edges move, so its depth changes by that edge's shift.", "The level (+2/+1) isn't settled, since if the localised hole comes out too deep, it comes out too near the valence band. The crossing (+2/0) doesn't depend on that, and lies 0.28 eV above the valence-band top. At the level (+1/0) the hole is localised on and around one Se (one with 3 Ca and 1 P neighbours). Its energy is taken from the orbital that it empties, in the distorted cell with that orbital filled, since r²SCAN would spread it out, and moves with the valence-band top from r²SCAN to HSE06.", "At a charge of 0, it has 1 P at 2.18 Å, where S had 1 P at 2.02 Å. At a charge of +2, it has 1 P at 2.32 Å and 1 S at 2.32 Å, where S had 1 P at 2.02 Å, and lies 0.8 Å off the site, and 2 S atoms have moved 0.7 to 0.8 Å towards the defect's site. At a charge of −2, it has 1 P at 2.69 Å and 3 Ca at 2.80 to 2.93 Å, where S had 1 P at 2.02 Å and 1 Ca at 3.03 Å, and lies 0.5 Å off the site, and one S atom has moved 0.7 Å away from the defect's site. At a charge of +1 the defect has the localised hole. 49% of its orbital is on one Se, with 28% on one S nearby. The Se's bond to P, of 2.18 Å, lengthens by 0.04 Å, and its 3 bonds to Ca, of 3.08 to 3.19 Å, change by between −0.05 and +0.48 Å. The Se moves 0.35 Å relative to those neighbours. Of the atoms that hold it, one S and one Se close from 3.83 to 3.17 Å.", "The following capture's numbers are only for information, and aren't settled, since the energy of one of its two charges isn't. At a charge of −2 the defect can capture a hole from the valence-band top, which frees 3.63 eV. The atoms then move, by 5.9 amu^½ Å in mass-weighted distance, and give 0.92 eV to phonons, so the emission peaks at 2.70 eV. Of that relaxation, 0.15 eV is the correction for the cell's size, mostly for the ions' polarisation beyond it. The motion and its forces are only those within the cell. By the forces that set off that motion, the phonons' mean energy is 28 meV, and so the Huang–Rhys factor is 33. That makes the band 0.38 eV wide at half its height in the cold, and 0.54 eV at 300 K. The two states' parabolas cross 2.0 eV up, which is the classical barrier to capture without light. Any error in HSE06's gap passes into these energies. This capture is at the level (−1/−2), 3.63 eV above the valence-band top and 0.60 eV below the conduction-band bottom. That isn't among the levels above, since the state at a charge of −1 misses being stable by 0.09 eV where it comes nearest. In that state, with one unpaired electron and 86% of the atoms' spin on one P, one Se and two S, it has 1 P at 2.33 Å, where S had 1 P at 2.02 Å, and lies 0.3 Å off the site.", "At a charge of −2, but for the move of the conduction-band bottom to HSE06's, electrons are bound hardly more deeply than in the perfect crystal, if at all, and may lie on the host. So that charge isn't counted. By this method a hole also traps itself in the perfect crystal, by 0.23 eV, so no more than the rest of its depth binds it to the defect. Whether a charge more negative than 0 is stable isn't known, since that turns on an energy that this method can't give.", "These numbers aren't settled, and are only for information. With the Fermi level at the valence-band top, the formation energy came out at 3.81 eV at a charge of −1 and 7.44 eV at −2. Counted from the valence-band top, the runs put the level (+2/+1) at 0.16 eV and the level (0/−2) at 3.71 eV.", "With the Fermi level less than 0.39 eV above the valence-band top its energy is below zero, so it would form until it had pushed the Fermi level back.", "The charge +1 is stable by only 0.12 eV, which is within this method's error, so it may not be stable at all. An electron that might trap itself beside it wasn't sought. Only the nearest neighbours are listed, so longer bonds may be left out. HSE06 often makes so wide a gap too narrow, by a few tenths of an eV or, in the widest, by over 2 eV, so levels may lie further from one edge or both than is given, and one just inside the true gap may be missed. The edges' error also passes into the formation energies of charged states, and of those with a shallow or localised carrier."]}, "run_times": {"this_property": ["Our DFT code, r²SCAN single point (20 atoms, 24 k-points): 10 s on 4 vCPUs (AMD EPYC).", "Our DFT code, HSE06 single point with band energies (20 atoms, 12 k-points, bands at 3 k-points): 85 s on 16 vCPUs (AMD EPYC).", "Our DFT code, r²SCAN single point with band energies (20 atoms, 54 k-points, bands at 4 k-points): 8 s on 16 vCPUs (AMD EPYC).", "Our DFT code, r²SCAN DFPT Γ-point phonons, permittivity and Born charges with their ground state (20 atoms, 24 k-points, further k-points of its own for the field's response): 45 s on 16 vCPUs (AMD EPYC).", "pydefect, finite-size charge corrections, 34 runs: 2 to 5 s each on 4 vCPUs (Intel Xeon), summing to 86 s.", "Its runs, timed or not, include those on the perfect crystal, and any on an element, but not those behind its hull of competing phases."]}}